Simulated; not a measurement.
{"formula": "Zr4Fe4Si7", "space_group": "I4/mmm", "property": "relaxed structure and formation energy", "method": {"name": "r²SCAN", "program": "dft", "known_error": "On magnetic metals in our tests, it missed measured formation enthalpies by 0.08 eV per atom and volumes by 2% on average."}, "notes": ["A learned potential took the relaxation's first steps, and DFT finished it. No distortion of lower symmetry was looked for, except any that an order of spins or orbitals brings, so the crystal may be unstable against one.", "The hull is built from a list of measured and predicted phases of these elements, in the same method. Most of those were relaxed by a learned potential and then loosely by DFT, which in a few left the potential's cell as it was.", "In our tests the cohesive energies of 22 transition metals missed by 0.4 eV per atom on average, and a compound carries its elements' errors in proportion.", "The states at the Fermi level are averaged over about 0.1 eV.", "A label such as Zr1 counts that element's sites, in the structure's order.", "The formation energy is relative to ω-Zr (lower in r²SCAN than its usual form), ferromagnetic bcc Fe and diamond Si.", "Our list of phases has no other structure of this formula, so none was compared.", "r²SCAN puts the magnetic metals Cr, Fe and Co too low in energy beside many of their compounds, so one that has been made can seem unstable, most of all where that element is among its competing phases. In our tests, the formation energies of CoSb, Co₂P, Zr₂Co, HfCo₂, FeGe, FeSi and Cr₃Si lay about 0.1 to 0.2 eV per atom above measured ones, but those of Pt's alloys with Cr or Fe (CrPt₃, FePt, FePt₃ and Fe₃Pt) lay about as far below.", "r²SCAN can give a metal moments that are too large, or that the real one lacks, and can choose the wrong order."], "values": {"formation_energy_eV_per_atom": -0.67, "energy_above_hull_meV_per_atom": 0, "cohesive_energy_eV_per_atom": 5.61, "band_gap_eV": 0.0, "states_at_fermi_level_per_eV_per_atom": 0.38, "unenhanced_sommerfeld_coefficient_mJ_per_K2_per_mol_of_atoms": 0.89, "density_g_per_cm3": 6.06, "volume_Å3_per_atom": 14.34, "magnetic_order": "antiferromagnetic", "kind_of_order_is_decided_in_this_method": true, "net_moment_μB_per_formula_unit": 0.0, "dimensions_of_bonding": 3, "is_polar": false, "nearest_neighbours_Å": {"Si–Si": 2.37, "Fe–Si": 2.39, "Zr–Si": 2.76}, "neighbours": {"Zr1 and Zr2": "7 Si at 2.76 to 2.87 Å, 4 Fe at 3.07 to 3.09 Å and 6 Zr (4 at 3.18 and 2 at 3.59 to 3.66 Å)", "Fe": "6 Si (2 at 2.39, 2 at 2.41 and 2 at 2.43 Å), 2 Fe at 2.50 Å and 4 Zr (2 at 3.07 and 2 at 3.09 Å) [distorted icosahedron]", "Si1": "2 Si at 2.49 and 2.51 Å (180° apart) and 8 Zr (4 at 2.83 and 4 at 2.87 Å)", "Si2": "4 Fe at 2.39 Å and 5 Zr (2 at 2.76, 1 at 2.84 and 2 at 2.85 Å)", "Si3": "5 Si (1 at 2.37 and 4 at 2.89 Å), 4 Fe at 2.43 Å and 1 Zr at 2.79 Å", "Si4": "4 Fe at 2.41 Å, 4 Zr (2 at 2.78 and 2 at 2.83 Å) and 4 Si at 2.89 Å [distorted icosahedron]"}, "lowest_mixture_of_other_formulas": [{"formula": "ZrFe2Si2", "space_group": "I4/mmm", "share_of_atoms": 0.556, "formation_energy_eV_per_atom": -0.563, "structure_is_from": "the Materials Project"}, {"formula": "ZrSi", "space_group": "Cmcm", "share_of_atoms": 0.311, "formation_energy_eV_per_atom": -0.98, "structure_is_from": "the Materials Project"}, {"formula": "FeSi2", "space_group": "Cmce", "share_of_atoms": 0.133, "formation_energy_eV_per_atom": -0.284, "structure_is_from": "the Materials Project"}], "energy_above_that_mixture_meV_per_atom": -15}, "measured": ["Measured at an unlisted temperature: a = 13.056 Å and c = 5.090 Å (Zeitschrift für Kristallographie 211, 119, 1996; COD 8104152). The relaxed volume is 0.8% smaller. In the measured cell, the relaxed fractional coordinates put every atom within 0.03 Å of its measured place.", "Measured: volume 14.46 Å³/atom (diffraction)."], "structure": {"cell": {"a": 13.122, "c": 4.996}, "sites": [["Zr", "8h", 0.3632, 0.3632, 0], ["Zr", "8i", 0.1973, 0, 0], ["Fe", "16k", 0.1478, 0.6478, 0.25], ["Si", "4e", 0, 0, 0.2489], ["Si", "8h", 0.2103, 0.2103, 0], ["Si", "8i", 0.4098, 0, 0], ["Si", "8j", 0.201, 0.5, 0]], "relaxed_in": "r²SCAN", "before_relaxation": {"source": "a measured one from the Crystallography Open Database", "space_group": "I4/mmm", "cell": {"a": 13.056, "c": 5.09}, "sites": [["Zr", "8h", 0.3619, 0.3619, 0], ["Zr", "8i", 0.1968, 0, 0], ["Fe", "16k", 0.1482, 0.6482, 0.25], ["Si", "4e", 0, 0, 0.249], ["Si", "8h", 0.2095, 0.2095, 0], ["Si", "8i", 0.4099, 0, 0], ["Si", "8j", 0.2022, 0.5, 0]]}}, "notes_on_the_results": {"notes": ["The relaxed crystal is itself among the listed phases, one from the Materials Project, and the Materials Project or the COD lists a sample in its space group."]}, "run_times": {"relaxation_and_ground_state": ["r²SCAN single point (30 atoms, 24 k-points, spin-polarised): 51 s on 4 vCPUs (AMD EPYC).", "r²SCAN single point, 31 runs: from 7 s (30 atoms, 135 k-points, light settings) to 6.0 min (30 atoms, 135 k-points, spin-polarised, light settings) on 16 vCPUs, summing to 57 min.", "r²SCAN single point, 8 runs (30 atoms, 135 k-points, spin-polarised, light settings): 5.5 to 19 min each on 32 vCPUs, summing to 85 min.", "r²SCAN relaxation, 4 runs (spin-polarised): from 2.1 min (30 atoms, 80 k-points, 7 steps) to 9.7 min (60 atoms, 40 k-points, 6 steps) on 16 vCPUs (AMD EPYC), summing to 20 min.", "r²SCAN single point, with its SCF unconverged, 2 runs (30 atoms, 135 k-points, spin-polarised, light settings): 6.7 to 8.9 min each on 16 vCPUs (AMD EPYC).", "r²SCAN single point with band energies (60 atoms, 108 k-points, bands at 54 k-points, spin-polarised): 4.3 min on 16 vCPUs (AMD EPYC).", "Together these used 72 vCPU-hours."]}}